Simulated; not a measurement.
{"formula": "Li5ThP3", "space_group": "Cmcm", "property": "orbital make-up of the electronic states", "method": {"name": "r²SCAN, with Löwdin's projections of the states", "program": "our DFT code", "known_error": "In our tests on 61 crystals, our DFT code and VASP agreed within 0.05 eV on a centre and 1 point on a share nine times in ten, but another choice of orbitals often changes a share by 10 to 60% of itself, and typically moves a centre by 0.1 eV, or by 0.3 for an early metal's d and 0.7 for a metal's p."}, "notes": ["Our DFT code projects the states on free atoms' orbitals, made orthogonal by Löwdin's method, and our own script averages over energy, so counts and shares are approximate.", "A shell's centre is the mean energy of the middle 80% of its filled states, over all its element's atoms, and its marks are the means around their 10% and 90% points. Its count includes its share of the bonds, so a formally empty shell has one too.", "Energies are from the valence-band top, and states are counted down to −12 eV, or −17 for Th 6d and P 3p. A shell may have gaps between its marks, so its centre is a mean and needn't be a level. Weight in a distant band can pull a mark far out, and the centre too.", "The shares of the highest filled and the lowest empty state are means over any states that are degenerate with them. Those within 0.3 eV can differ, since a flatter band nearby can outweigh that state.", "In reality the 5f states of Th are much changed by spin–orbit coupling and by correlation, which are left out, so their figures are only a rough guide.", "The rest of the states lies in shells that aren't named, such as most elements' outer s, or in no orbital, as between the atoms. Most metals' empty p shells aren't projected on, so their neighbours' counts and shares take in part of that weight.", "The d shell of Th is wide enough to take in part of the neighbours' states, so its weight in the filled states can be too high.", "The f shell of Th is empty in the free atom, so its count is mixed in from other states, and its weight in the filled states depends much on the projection.", "r²SCAN puts the empty f levels of Th too low, so their share of the lowest empty states can be too high.", "These states are calculated without spin–orbit coupling, which would split Th 5f and Th 6d."], "values": {"filled_shells": {"Th 6d": {"electrons_per_atom": 2.5, "centre_eV": null, "lower_mark_eV": null, "upper_mark_eV": -1.1}, "Th 5f": {"electrons_per_atom": 0.6, "centre_eV": -1.43, "lower_mark_eV": -4.5, "upper_mark_eV": -0.5}, "P 3p": {"electrons_per_atom": 4.4, "centre_eV": -1.95, "lower_mark_eV": -3.3, "upper_mark_eV": -0.7}}, "shares_within_0.3_eV_of_the_valence_band_top_percent": {"P 3p": 82, "Th 5f": 10, "Th 6d": 3, "the rest": 5}, "shares_within_0.3_eV_of_the_conduction_band_bottom_percent": {"Th 6d": 69, "P 3p": 9, "Th 5f": 4, "the rest": 18}, "shares_of_the_highest_filled_state_percent": {"P 3p": 86, "Th 5f": 11, "the rest": 3}, "shares_of_the_lowest_empty_state_percent": {"Th 6d": 77, "P 3p": 5, "the rest": 18}}, "structure": {"cell": {"a": 3.925, "b": 13.285, "c": 11.463}, "sites": [["Li", "4a", 0, 0, 0], ["Li", "8f", 0, 0.1905, 0.045], ["Li", "8f", 0, 0.4427, 0.6383], ["Th", "4c", 0, 0.807, 0.25], ["P", "4c", 0, 0.1327, 0.25], ["P", "8f", 0, 0.374, 0.0757]], "relaxed_in": "r²SCAN", "starting_structure": "a calculated one from the Alexandria database"}, "ground_state": {"method": "r²SCAN", "program": "our DFT code", "energy_above_hull_meV_per_atom": 50, "magnetic_order": "none"}, "notes_on_the_results": {"notes": ["Part of Th 6d lies far down, among the s bands, which pull its lower mark down to −9.0 eV, and can pull its centre too, which comes out at −3.01 eV, so neither is given as a value.", "The remaining notes are on the crystal's structure and ground state.", "At its size, the gap in r²SCAN is typically 20 to 40% too narrow, by our tests, and can be under half the real one."]}, "run_times": {"this_property": ["Our DFT code, r²SCAN single point with density of states (18 atoms, 192 k-points, 1,125-point k-mesh for the density of states): 49 s on 16 vCPUs (Intel Xeon)."]}}